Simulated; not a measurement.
{"formula": "Ti7As2S2", "space_group": "Imm2", "property": "orbital make-up of the electronic states", "method": {"name": "r²SCAN, with Löwdin's projections of the states", "program": "our DFT code", "known_error": "In our tests on 61 crystals, our DFT code and VASP agreed within 0.05 eV on a centre and 1 point on a share nine times in ten, but another choice of orbitals often changes a share by 10 to 60% of itself, and typically moves a centre by 0.1 eV, or by 0.3 for an early metal's d and 0.7 for a metal's p."}, "notes": ["Our DFT code projects the states on free atoms' orbitals, made orthogonal by Löwdin's method, and our own script averages over energy, so counts and shares are approximate.", "A shell's centre is the mean energy of the middle 80% of its filled states, over all its element's atoms, and its marks are the means around their 10% and 90% points. Its count includes its share of the bonds, so a formally empty shell has one too.", "Energies are from the Fermi level, and states are counted down to −17 eV. A shell may have gaps between its marks, so its centre is a mean and needn't be a level. Weight in a distant band can pull a mark far out, and the centre too.", "Densities of states are of both spins, and are converged to about 5%, except beside narrow peaks and in dips. Those at the Fermi level are averaged over about 0.1 eV, so beside a steep edge they take in its tail.", "The rest of the states lies in shells that aren't named, such as most elements' outer s, or in no orbital, as between the atoms. Most metals' empty p shells aren't projected on, so their neighbours' counts and shares take in part of that weight."], "structure": {"cell": {"a": 3.355, "b": 12.972, "c": 7.736}, "sites": [["Ti", "2a", 0, 0, 0], ["Ti", "4d", 0, 0.121, 0.4082], ["Ti", "4d", 0, 0.3198, 0.6261], ["Ti", "4d", 0, 0.3494, 0.2344], ["As", "2a", 0, 0, 0.6687], ["As", "2b", 0, 0.5, 0.7573], ["S", "4d", 0, 0.2404, 0.9261]], "relaxed_in": "r²SCAN", "starting_structure": "a calculated one from the Alexandria database"}, "values": {"filled_shells": {"Ti 3d": {"electrons_per_atom": 3.1, "centre_eV": -1.77, "lower_mark_eV": -6.1, "upper_mark_eV": -0.3}, "As 4s": {"electrons_per_atom": 1.5, "centre_eV": -11.85, "lower_mark_eV": -12.6, "upper_mark_eV": -9.8}, "As 4p": {"electrons_per_atom": 3.9, "centre_eV": -3.91, "lower_mark_eV": -5.6, "upper_mark_eV": -2.0}, "S 3p": {"electrons_per_atom": 4.5, "centre_eV": -6.24, "lower_mark_eV": -7.3, "upper_mark_eV": -4.7}}, "states_at_the_fermi_level_per_eV_per_atom": 0.54, "mean_states_per_eV_per_atom_in_ranges_from_the_fermi_level": {"−1.5 to 0 eV": 0.92, "−0.3 to 0 eV": 0.73, "0 to 0.3 eV": 0.53, "0 to 1.5 eV": 0.75}, "shares_at_the_fermi_level_percent": {"Ti 3d": 89, "As 4p": 2, "S 3p": 1, "the rest": 7}, "states_at_the_fermi_level_per_eV_per_atom_of_its_element": {"Ti 3d": 0.75, "As 4s": 0.006, "As 4p": 0.066, "S 3p": 0.034}}, "ground_state": {"method": "r²SCAN", "program": "our DFT code", "energy_above_hull_meV_per_atom": 68, "magnetic_order": "none"}, "notes_on_the_results": {"notes": ["Within 1.5 eV of the Fermi level the density of states, per eV and atom and averaged over about 0.1 eV, is highest (1.25) at −1.10 eV. It stays above half of that from −1.73 to −0.08 eV, which reaches beyond those 1.5 eV. Within 1.5 eV of the Fermi level it is lowest (0.38) at +0.35 eV."]}, "run_times": {"this_property": ["Our DFT code, r²SCAN single point with density of states (11 atoms, 11×11×11 k-mesh, 20×20×20 k-mesh for the density of states): 4.9 min on 16 vCPUs (Intel Xeon)."]}}